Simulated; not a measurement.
{"formula": "Mn2Te3Se", "space_group": "Pm", "property": "band gap", "method": {"name": "HSE06, without phonons or spin–orbit coupling", "program": "dft", "known_error": "In our tests HSE06 left no gap in two magnets that are measured to have one of about 1 eV or more."}, "notes": ["The calculation keeps the crystal's symmetry, so it could miss a gap that needs orbitals or charges to order, or atoms to pair.", "The remaining notes are on the crystal's structure and ground state.", "Without a U, r²SCAN+rVV10 can turn an insulating sulfide or selenide with moments into a metal, as r²SCAN did GaV₄S₈ in our tests, though most such metals had no gap in HSE06 either.", "r²SCAN+rVV10 can give a metal moments that are too large, or that the real one lacks, and can choose the wrong order.", "r²SCAN's large moments on Mn made several metals' volumes over 5% too large in our tests."], "values": {"band_gap_eV": 0.0}, "structure": {"cell": {"a": 5.896, "b": 3.817, "c": 6.643, "beta": 90.22}, "sites": [["Mn", "1a", 0, 0, 0], ["Mn", "1b", 0.0097, 0.5, 0.5256], ["Te", "1a", 0.2847, 0, 0.6792], ["Te", "1a", 0.7523, 0, 0.3467], ["Te", "1b", 0.2562, 0.5, 0.1822], ["Se", "1b", 0.7836, 0.5, 0.8429]], "relaxed_in": "r²SCAN+rVV10", "starting_structure": "a calculated one from the Open Quantum Materials Database"}, "ground_state": {"method": "r²SCAN+rVV10", "program": "dft", "energy_above_hull_meV_per_atom": 42, "band_gap_eV": 0.0, "band_gap_with_spin_orbit_eV": 0.0, "magnetic_order": "ferromagnetic"}, "notes_on_the_results": {"notes": ["Neither spin has a gap at the Fermi level in HSE06."]}, "run_times": {"this_property": ["HSE06 single point with band energies, 2 runs (6 atoms, 96 k-points, bands at 7 k-points, spin-polarised): 5.1 to 6.0 min each on 16 vCPUs (AMD EPYC).", "PBEsol+U single point, 2 runs (6 atoms, 18 k-points, spin-polarised): 7 to 9 s each on 4 vCPUs (AMD EPYC).", "PBEsol+U search for the lowest filling of the orbitals (6 atoms, 18 k-points, spin-polarised, light settings): 9 s on 4 vCPUs (AMD EPYC).", "Together these used 3.0 vCPU-hours."]}}